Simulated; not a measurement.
{"formula": "ScMg2Au3", "space_group": "P4/mmm", "property": "orbital make-up of the electronic states", "method": {"name": "r²SCAN, with Löwdin's projections of the states", "program": "our DFT code", "known_error": "In our tests on 61 crystals, our DFT code and VASP agreed within 0.05 eV on a centre and 1 point on a share nine times in ten, but another choice of orbitals often changes a share by 10 to 60% of itself, and typically moves a centre by 0.1 eV, or by 0.3 for an early metal's d and 0.7 for a metal's p."}, "notes": ["Our DFT code projects the states on free atoms' orbitals, made orthogonal by Löwdin's method, and our own script averages over energy, so counts and shares are approximate.", "A shell's centre is the mean energy of the middle 80% of its filled states, over all its element's atoms, and its marks are the means around their 10% and 90% points. Its count includes its share of the bonds, so a formally empty shell has one too.", "Energies are from the Fermi level, and states are counted down to −12 eV, or −17 for Sc 3d. A shell may have gaps between its marks, so its centre is a mean and needn't be a level. Weight in a distant band can pull a mark far out, and the centre too.", "Densities of states are of both spins, and are converged to about 5%, except beside narrow peaks and in dips. Those at the Fermi level are averaged over about 0.1 eV, so beside a steep edge they take in its tail.", "The d shell of Sc is wide enough to take in part of the neighbours' states, so its weight in the filled states and at the Fermi level can be too high.", "These states are calculated without spin–orbit coupling, which would split Au 5d."], "caution": "Some of these results are doubtful; see the notes after them.", "values": {"filled_shells": {"Sc 3d": {"electrons_per_atom": 1.9, "centre_eV": -2.55, "lower_mark_eV": -5.9, "upper_mark_eV": -0.3}, "Au 5d": {"electrons_per_atom": 9.7, "centre_eV": -5.11, "lower_mark_eV": -6.1, "upper_mark_eV": -4.0}}, "states_at_the_fermi_level_per_eV_per_atom": 0.4, "mean_states_per_eV_per_atom_in_ranges_from_the_fermi_level": {"−1.5 to 0 eV": 0.36, "−0.3 to 0 eV": 0.38, "0 to 0.3 eV": 0.43, "0 to 1.5 eV": 0.51}, "shares_at_the_fermi_level_percent": {"Sc 3d": 35, "Au 5d": 8, "the rest": 58}, "states_at_the_fermi_level_per_eV_per_atom_of_its_element": {"Sc 3d": 0.83, "Au 5d": 0.063}}, "structure": {"cell": {"a": 3.285, "c": 10.088}, "sites": [["Sc", "1a", 0, 0, 0], ["Mg", "2g", 0, 0, 0.3378], ["Au", "1d", 0.5, 0.5, 0.5], ["Au", "2h", 0.5, 0.5, 0.172]], "relaxed_in": "r²SCAN", "starting_structure": "a calculated one from the Alexandria database"}, "ground_state": {"method": "r²SCAN", "program": "our DFT code", "energy_above_hull_meV_per_atom": 22, "magnetic_order": "none"}, "notes_on_the_results": {"notes": ["Within 1.5 eV of the Fermi level the density of states, per eV and atom and averaged over about 0.1 eV, is highest (0.65) at +0.85 eV. Within 1.5 eV of the Fermi level it is lowest (0.27) at the lower end of that range.", "The rest of the states lies in shells that aren't named, such as most elements' outer s, or in no orbital, as between the atoms. At the Fermi level it is so large that the named shells are a poor description. Most metals' empty p shells aren't projected on, so their neighbours' counts and shares take in part of that weight.", "The remaining notes are on the crystal's structure and ground state.", "Another structure of this formula, one from Alexandria in space group P-3m1, lies 14 meV per atom below the crystal."]}, "run_times": {"this_property": ["Our DFT code, r²SCAN single point with density of states (6 atoms, 484 k-points, 2,800-point k-mesh for the density of states): 42 s on 4 vCPUs (Intel Xeon)."]}}